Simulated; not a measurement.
{"formula": "HfZrMnRu", "space_group": "P4mm", "property": "magnetocrystalline anisotropy and orbital moments", "method": {"name": "r²SCAN with spin–orbit coupling, in the projected form, by second variation, summed by tetrahedra", "program": "dft", "known_error": "On 20 ferromagnetic metals in our tests, given their measured structures and orders, it had the measured easy direction for 16 and the anisotropy constant within a factor of two for 10, but another order can reverse its sign. r²SCAN has no unique form for spins that can tilt. On 60 random magnets with small cells, in the DFT code but with smearing, older PAW data and coarser k-meshes, the spin–orbit part in its multicollinear form, which we trust less, differed from the projected form's by a median of 21%, and had the other sign for 6. In the projected form, second variation came within 10% of self-consistent runs for 56 of the 58 of those that had both."}, "notes": ["The anisotropy is for 0 K, and includes the dipolar energy. We haven't tested the orbital moments against measurements.", "The remaining notes are on the crystal's structure and ground state.", "r²SCAN can give a metal moments that are too large, or that the real one lacks, and can choose the wrong order."], "caution": "Some of these results are doubtful; see the notes after them.", "structure": {"cell": {"a": 3.222, "c": 6.735}, "sites": [["Hf", "1a", 0, 0, 0], ["Zr", "1a", 0, 0, 0.5151], ["Mn", "1b", 0.5, 0.5, 0.2545], ["Ru", "1b", 0.5, 0.5, 0.7624]], "relaxed_in": "r²SCAN", "starting_structure": "a calculated one from the Alexandria database"}, "values": {"anisotropy_constant_MJ_per_m3": -0.14, "anisotropy_energy_meV_per_magnetic_atom": -0.06, "easy_plane_at_right_angles_to": "c", "direction_is_clear_of_the_k_point_error": false, "spin_magnetisation_T": 0.32, "orbital_moments_μB": {"spins along c": {"Hf": -0.04, "Zr": -0.009, "Mn": -0.013, "Ru": 0.002}, "spins along a": {"Hf": -0.041, "Zr": -0.023, "Mn": -0.011, "Ru": 0.014}}}, "ground_state": {"method": "r²SCAN", "program": "dft", "energy_above_hull_meV_per_atom": 112, "magnetic_order": "ferromagnetic"}, "notes_on_the_results": {"notes": ["Spin–orbit coupling is added to the collinear state by second variation. In r²SCAN the spin moments within atomic spheres are Hf −0.30, Zr −0.39, Mn 3.18, Ru 0.03 μB. The magnetic atoms are taken to be those of Mn.", "The spins come out lying in the plane at right angles to c. Along c they cost 0.060 meV per magnetic atom more, so K = −0.137 MJ/m³, to within about 0.102 from the k-points and how they are summed. K is too near its error, so which direction is easier isn't settled.", "In meV per magnetic atom, the energy along a less that along c is made of +0.000 from spin–orbit coupling in second variation with smearing, −0.005 from removing the smearing and −0.055 from the dipolar fields between the atoms (without a sample's shape). Half the change in each element's spin–orbit energy is Hf +0.335, Zr −0.015, Mn −0.086, Ru −0.243. That splits what two elements cause together equally between them, and would add up to the first part if second order were exact. The shares leave out what removing the smearing adds, so they are at best a rough guide to which element causes the anisotropy.", "Orbital moments are means over a site's atoms, projected on orthogonalised (Löwdin) atomic orbitals, in second variation, and positive where parallel to the atom's spin.", "The anisotropy field 2|K|/M would be 1.08 T, but no field, magnetic hardness or energy product is given as a value, since K's sign isn't settled.", "The elements' parts nearly cancel, so second variation may be far off a self-consistent result.", "The dipolar part is summed over the spin density of the run without spin–orbit coupling. It leaves out each atom's field on itself, taking an atom to be all the points that lie nearest to it. With touching spheres as the atoms, it would be −0.054 meV per magnetic atom, in place of −0.055.", "In its projected form, r²SCAN sees the spin density only along the direction that is being tested, so a tilt of the spins away from that direction has no exchange field.", "By the DFT code's own check, second variation's spin–orbit part may be off even in sign, through terms of higher order in the coupling or too coarse a k-mesh.", "The finest k-mesh has 13,824 points. The directions' energies are summed on it by tetrahedra, which have no smearing but converge more slowly with the k-mesh. The density, the spin and orbital moments and the elements' shares have a Gaussian smearing of 0.1 eV. The PAW data and the cutoff, of 528 eV, are the defaults of the DFT code."]}, "run_times": {"this_property": ["r²SCAN single point (4 atoms, 512 k-points, spin-polarised): 15 s on 4 vCPUs (Intel Xeon).", "NumPy and SciPy, dipolar sum over the spin density: 2 s on 4 vCPUs (Intel Xeon).", "r²SCAN single point with force-theorem magnetic anisotropy, continued from the converged state, 2 runs (4 atoms, 512 k-points, spin-polarised): 1.9 min (4,096-point k-mesh for the non-self-consistent bands) and 3.5 min (13,824-point k-mesh for the non-self-consistent bands) on 4 vCPUs (Intel Xeon).", "Together these used 23 vCPU-minutes."]}}